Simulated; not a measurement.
{"material": "A monolayer of Pb₂STe (Pb and S above, Pb and Te below), of SnS's type", "series": ["Monolayers of SnS's type, with X and S above, X and Te below: the element X changes", "Monolayers of SnS's type, with Pb and X above, Pb and Te below: the element X changes", "Monolayers of SnS's type, with Pb and S above, Pb and X below: the element X changes"], "method": "Plane-wave PAW DFT in VASP, with static nuclei and a dipole correction, for a free-standing layer. It's relaxed in r²SCAN+rVV10 at 500 eV and 10×10 k-points, and everything is relaxed again in each of r²SCAN, PBEsol and LDA. In LDA, in which some of its forms have small gaps, the energies of its path and forms are instead from single points on those structures, with 20×20 k-points. The polar form's lattice is relaxed. HSE06 gives single points on the r²SCAN+rVV10 structures, at 350 eV and 8×8 k-points. Levels are generalised Kohn–Sham ones, on the mesh and the lines of symmetry, or for HSE06 on its mesh and at the main method's edges and valleys. Spin–orbit coupling is left out unless it's named, and starts with spin were tried in r²SCAN+rVV10. The layer's type of structure is assumed, and it may never have been made in that form. The polar form is tested by shaking it and relaxing it again without symmetry, in one cell. A reversal is the same in every cell, on the polar form's lattice. Its path is a climbing-image elastic band without symmetry, by way of the lowest of several forms that lie midway between the polarities. Any other of those that lies under that band's top gets a band too, and the lowest top, to within 1%, is the barrier. It's tested for a lower way beside it, by its curvatures or, if it's a midway form, by a shake. HSE06's barrier is only the highest of its energies at the summits and wells of r²SCAN+rVV10's path, and not its own saddle's. Real layers switch by nuclei and moving walls, so the barrier gives no coercive field or Curie temperature. The FFT grids are set by hand, so that compared runs share them, and VASP warns wherever one is under its accurate size.", "definitions": "The layer has two puckered planes, in a rectangular cell of 4 atoms. Its polar shift is the metals' along x (armchair), against the chalcogens that they face across the layer. The polarisation is the dipole per area, from Berry phases on the straight way from no shift, and the effective charge is a metal's share of that dipole over the shift. The potential's step is the electrostatic potential in the vacuum above less that below, and so is positive where the dipole points up. An electron's vacuum level is that much higher below than above. The barrier is the top of the path over the polar form, with that form's lattice held. A free lattice could instead turn its polar axis by way of the form with the shift along the diagonal, which lies far lower.", "known_errors": ["Against measurements, r²SCAN+rVV10's mean absolute error, as a share of their mean, is 0.4% for lattice constants (16 values; 8% in changes between like cases, with 15 of 16 the right way; mark met); 21% for polar displacements in the types of NbOI₂ and CuInP₂S₆ (8 values, mostly too low; 33% in changes between like cases, with 5 of 5 the right way; mark missed); 5% for the metals' pairing in NbOI₂'s type (3 values, mostly too high; 16% in changes between like cases, with 3 of 3 the right way; mark met); and it's right on whether one cell is polar, antipolar or centred for 17 of 17 compounds (mark met). The marks are our own, and were set beforehand. Nearly all those measurements are of bulk crystals, and some at room temperature. They don't include the lattices of SnS, SnSe, GeS or GeSe, on which the methods differ far more.", "Polarisations and barriers weren't checked against measurements. In an early sample of these monolayers, r²SCAN+rVV10's barriers differ from the RPA's by 4.6% (4 cases, mostly above, and 8% at worst). A barrier depends steeply on the lattice. Repeats with other shakes and four times the search found no lower form, and moved the relaxed barriers by up to 0.2 meV a cell in SnS, GeSe and In₂Se₃, and 2.5 meV (0.9%) in CuInP₂S₆.", "In an early sample, Quantum ESPRESSO differs from VASP by 0.1% (2 cases, mostly below, and 0.8% at worst) in the polarisation, and 3.0% (2 cases, and 47% at worst) in the barrier. Each such percentage is the sum of the differences' sizes over the sum of the values'. A later case can differ by more than the sample's worst.", "Band edges and gaps weren't checked against measurements. These methods' gaps, HSE06's included, are usually under a free layer's quasiparticle gap.", "That coupling would move an edge on those atoms by tenths of an eV, and usually narrow the gap."], "verdict": {"r²SCAN+rVV10": "The polar form is a local minimum.", "r²SCAN": "The polar form is a local minimum.", "PBEsol": "The polar form is a local minimum.", "LDA": "The polar form is a local minimum.", "methods_agree_on_whether_it_has_a_stable_polar_form": "yes", "lower_forms": "Another form, listed below or met on the path of reversal, lies under it by at least 6 meV a cell in r²SCAN+rVV10."}, "form_relaxed_from_a_polar_start": {"r²SCAN+rVV10": {"lattice_A": [4.596, 4.402], "thickness_A": 2.97, "polar_shift_A": 0.282}, "r²SCAN": {"lattice_A": [4.645, 4.418], "thickness_A": 2.97, "polar_shift_A": 0.312}, "PBEsol": {"lattice_A": [4.516, 4.37], "thickness_A": 2.98, "polar_shift_A": 0.241}, "LDA": {"lattice_A": [4.457, 4.331], "thickness_A": 2.96, "polar_shift_A": 0.223}, "r²SCAN+rVV10_bonds_A": ["Pb: 1 S at 2.68, 2 Te at 3.14, 2 Te at 3.24", "Pb: 2 S at 2.85, 1 Te at 3.00, 2 S at 3.56"], "polarisation_pC_per_m": {"r²SCAN+rVV10": 181.0, "r²SCAN": 193.0, "PBEsol": 163.0, "LDA": 161.0, "HSE06": 179.0}, "effective_charge_e": {"r²SCAN+rVV10": 4.0, "r²SCAN": 4.0, "PBEsol": 4.2, "LDA": 4.4, "HSE06": 4.0}, "potential's_step_V": {"r²SCAN+rVV10": 0.235, "r²SCAN": 0.237, "PBEsol": 0.203, "LDA": 0.166, "HSE06": 0.265}, "gap_eV": {"r²SCAN+rVV10": 1.294, "r²SCAN": 1.371, "PBEsol": 0.949, "LDA": 0.866, "HSE06": 1.49}, "valence_and_conduction_edges_against_the_vacuum_above_eV": {"r²SCAN+rVV10": [-4.268, -2.974], "r²SCAN": [-4.303, -2.932], "PBEsol": [-4.188, -3.239], "LDA": [-4.331, -3.465], "HSE06": [-4.329, -2.838]}, "their_places": {"r²SCAN+rVV10": ["X", "0.11 of the way from X to S"], "HSE06": ["X", "0.11 of the way from X to S"]}}, "other_forms'_energies_on_that_lattice_meV_per_cell": {"with no polar shift": {"r²SCAN+rVV10": 78.39, "r²SCAN": 102.97, "PBEsol": 47.73, "LDA": 37.12, "HSE06": 90.23}, "with the shift turned along y": {"r²SCAN+rVV10": 39.22, "r²SCAN": 52.31, "PBEsol": 22.87, "LDA": 17.87}, "with the cell's two metals shifted opposite ways": {"r²SCAN+rVV10": "relaxes to the polar form", "r²SCAN": "relaxes to the polar form", "PBEsol": "relaxes to the polar form", "LDA": "relaxes to the polar form"}, "relaxed from a start with the two planes slid opposite ways, and the metals close together between the chalcogens": {"r²SCAN+rVV10": "relaxes to the polar form", "r²SCAN": "relaxes to the polar form", "PBEsol": "relaxes to the polar form", "LDA": "relaxes to the polar form"}}, "other_forms'_energies_on_their_own_lattices_meV_per_cell": {"with no polar shift": {"r²SCAN+rVV10": 53.53, "r²SCAN": 69.46, "PBEsol": 31.45, "LDA": 24.81}, "with the shift along the diagonal": {"r²SCAN+rVV10": 14.66, "r²SCAN": 19.01, "PBEsol": 8.99, "LDA": 7.3}}, "reversal_with_the_lattice_held": {"barrier_meV_per_cell": {"r²SCAN+rVV10": 39.29, "r²SCAN": 52.29, "PBEsol": 23.07, "LDA": 18.1, "HSE06": 43.6}, "methods_agree_that_the_top_is_above_the_polar_form": "yes", "route": {"r²SCAN+rVV10": "Relaxed along its whole length. At its top the shift is turned along y.", "r²SCAN": "Relaxed along its whole length. At its top the shift is turned along y.", "PBEsol": "Relaxed along its whole length. At its top the upper and lower metals' shifts are 0.09 and 0.03 Å along x, and their mean is 0.19 Å along y.", "LDA": "Relaxed along its whole length. At its top the upper and lower metals' shifts are 0.10 and 0.04 Å along x, and their mean is 0.17 Å along y."}, "r²SCAN+rVV10_path": {"distance_over_all_atoms_A": [0.0, 0.12, 0.23, 0.37, 0.5, 0.59, 0.71, 0.82, 0.92, 1.05], "energy_meV_per_cell": [0.0, 9.3, 24.1, 37.2, 39.3, 39.0, 35.1, 24.0, 8.8, 0.0], "polar_shift_A": [0.28, 0.24, 0.19, 0.1, 0.01, -0.05, -0.13, -0.19, -0.25, -0.28], "bonds_at_the_top_A": ["Pb: 1 S at 2.67, 1 Te at 3.16, 1 Te at 3.17, 1 Te at 3.21, 1 Te at 3.22", "Pb: 1 S at 2.88, 1 S at 2.93, 1 Te at 2.99, 1 S at 3.47, 1 S at 3.51"], "largest_force_left_at_the_top_eV_per_A": 0.017}}, "other_forms_in_larger_cells": {"search": "The learned potential PET-MAD relaxed 96 shaken starts in cells of 1×1, 2×1, 1×2, 3×1 and 2×2, on the polar form's lattice. r²SCAN+rVV10 then roughly relaxed its lowest other forms, which can lead back to one that is listed above.", "r²SCAN+rVV10": [{"cell": "2×2", "energy_over_the_polar_form_meV_per_cell": -6.0, "space_group_within_0.1_A": "Cmm2", "size_of_its_step_V": 0.23, "thickness_A": 3.0}, {"cell": "2×2", "energy_over_the_polar_form_meV_per_cell": -2.0, "space_group_within_0.1_A": "Cmm2", "size_of_its_step_V": 0.23, "thickness_A": 2.99}]}, "r²SCAN+rVV10_structure_relaxed_from_a_polar_start": {"cell_A": [[4.5962, 0.0, 0.0], [0.0, 4.4021, 0.0], [0.0, 0.0, 17.0]], "fractional_positions": {"Pb": "0.1114 0.0000 0.5872; 0.5368 0.5000 0.4238", "S": "0.5039 0.5000 0.5812", "Te": "0.0216 0.0000 0.4125"}}, "run_times": ["r²SCAN+rVV10 relaxation in VASP, 11 runs (4 atoms): 141 to 1,692 s each on 16 vCPUs (AMD EPYC, Intel Xeon).", "r²SCAN+rVV10 single point and bands in VASP (4 atoms): 186 s on 32 vCPUs (AMD EPYC).", "r²SCAN+rVV10 relaxation in VASP (4 atoms): 469 s on 8 vCPUs (AMD EPYC).", "r²SCAN+rVV10 elastic band in VASP, 3 runs (4 atoms): 1,063 to 1,861 s each on 32 vCPUs (Intel Xeon).", "r²SCAN+rVV10 Berry phases in VASP (4 atoms): 473 s on 32 vCPUs (AMD EPYC).", "r²SCAN relaxation in VASP, 10 runs (4 atoms): 159 to 1,472 s each on 16 vCPUs (AMD EPYC, Intel Xeon).", "r²SCAN single point and bands in VASP (4 atoms): 198 s on 32 vCPUs (Intel Xeon).", "r²SCAN relaxation in VASP (4 atoms): 407 s on 8 vCPUs (AMD EPYC).", "r²SCAN elastic band in VASP, 2 runs (4 atoms): 922 to 1,828 s each on 32 vCPUs (AMD EPYC).", "r²SCAN Berry phases in VASP (4 atoms): 422 s on 32 vCPUs (AMD EPYC).", "PBEsol relaxation in VASP, 9 runs (4 atoms): 63 to 1,210 s each on 8 vCPUs (AMD EPYC).", "PBEsol single point and bands in VASP (4 atoms): 69 s on 16 vCPUs (AMD EPYC).", "PBEsol single point and bands with spin–orbit coupling in VASP (4 atoms): 276 s on 32 vCPUs (AMD EPYC).", "PBEsol relaxation in VASP, 2 runs (4 atoms): 440 to 488 s each on 16 vCPUs (AMD EPYC).", "PBEsol elastic band in VASP (4 atoms): 2,011 s on 32 vCPUs (AMD EPYC).", "PBEsol Berry phases in VASP (4 atoms): 284 s on 16 vCPUs (AMD EPYC).", "LDA relaxation in VASP, 9 runs (4 atoms): 53 to 1,089 s each on 8 vCPUs (AMD EPYC, Intel Xeon).", "LDA single point and bands in VASP (4 atoms): 67 s on 16 vCPUs (Intel Xeon).", "LDA relaxation in VASP, 2 runs (4 atoms): 269 to 519 s each on 16 vCPUs (AMD EPYC).", "LDA elastic band in VASP (4 atoms): 1,402 s on 32 vCPUs (AMD EPYC).", "LDA Berry phases in VASP (4 atoms): 289 s on 16 vCPUs (AMD EPYC).", "LDA single points in VASP, 9 runs (4 atoms): 67 to 172 s each on 16 vCPUs (AMD EPYC, Intel Xeon).", "LDA single points in VASP, 9 runs (4 atoms): 61 to 95 s each on 32 vCPUs (AMD EPYC, Intel Xeon).", "HSE06 single point in VASP, 3 runs (4 atoms): 1,232 to 2,199 s each on 32 vCPUs (AMD EPYC).", "r²SCAN+rVV10 single points with spin in VASP, 2 runs (4 atoms): 524 to 585 s each on 16 vCPUs (AMD EPYC, Intel Xeon).", "HSE06 Berry phases in VASP (4 atoms): 1,602 s on 16 vCPUs (AMD EPYC).", "a search for other forms with the learned potential PET-MAD (16 atoms): 63 s on 16 vCPUs (AMD EPYC).", "r²SCAN+rVV10 relaxation in VASP, 2 runs (16 atoms): 428 to 475 s each on 32 vCPUs (AMD EPYC, Intel Xeon).", "r²SCAN+rVV10 single points in VASP (16 atoms): 391 s on 16 vCPUs (AMD EPYC)."]}